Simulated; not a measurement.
{"formula": "AgScF4", "space_group": "P2_1/c", "property": "relaxed structure and formation energy", "method": {"name": "r²SCAN", "program": "dft", "known_error": "On oxides and halides in our tests, it missed measured formation enthalpies by 0.07 eV per atom and volumes by 1% on average. Its competing phases and elements may have used any of our builds. Put on one zero, their energies agreed within 0.13 meV per atom in nine of ten, but about one magnetic run in fifty ended in another state."}, "notes": ["The hull is built from a list of measured and predicted phases of these elements, in the same method. Most of those were relaxed by a learned potential and then loosely by DFT, which in a few left the potential's cell as it was.", "In our tests the cohesive energies of 22 transition metals missed by 0.4 eV per atom on average, and a compound carries its elements' errors in proportion.", "A label such as F1 counts that element's sites, in the structure's order.", "The formation energy is relative to fcc Ag, hcp Sc (ferromagnetic in r²SCAN, unlike the real metal; the moments lower that metal by about 40 meV per Sc atom) and F₂ molecules.", "Our list of phases has no other structure of this formula, so none was compared.", "r²SCAN puts Cu's and Ag's filled d levels too high, so such a compound's gap is typically 1 to 2 eV too narrow, and can close."], "structure": {"cell": {"a": 5.923, "b": 5.212, "c": 5.621, "beta": 99.41}, "sites": [["Ag", "2a", 0, 0, 0], ["Sc", "2d", 0.5, 0, 0.5], ["F", "4e", 0.1905, 0.1426, 0.3977], ["F", "4e", 0.3978, 0.6931, 0.2809]], "relaxed_in": "r²SCAN", "before_relaxation": {"source": "a calculated one from the Open Quantum Materials Database", "space_group": "P2_1/c", "cell": {"a": 5.522, "b": 4.798, "c": 5.955, "beta": 105.35}, "sites": [["Ag", "2a", 0, 0, 0], ["Sc", "2d", 0.5, 0, 0.5], ["F", "4e", 0.1483, 0.1042, 0.3828], ["F", "4e", 0.4175, 0.6527, 0.2947]]}}, "values": {"formation_energy_eV_per_atom": -3.207, "energy_above_hull_meV_per_atom": 25, "cohesive_energy_eV_per_atom": 4.94, "band_gap_eV": 2.74, "gap_is_direct": false, "least_direct_gap_eV": 2.87, "density_g_per_cm3": 4.44, "volume_Å3_per_atom": 14.27, "magnetic_order": "none", "dimensions_of_bonding": 3, "is_polar": false, "nearest_neighbours_Å": {"Sc–F": 1.97, "Ag–F": 2.3}, "neighbours": {"Ag": "4 F (2 at 2.30 and 2 at 2.45 Å) [AgF₄ square, angles 79 to 101°]", "Sc": "6 F (2 at 1.97 and 4 at 2.05 Å) [ScF₆ octahedron]", "F1": "1 Sc at 1.97 Å and 2 Ag at 2.30 and 2.45 Å", "F2": "2 Sc at 2.05 Å (139° apart)"}, "shortest_distances_of_other_pairs_Å": {"Ag–Sc": 3.73, "Ag–Ag": 3.83, "Sc–Sc": 3.83}, "lowest_mixture_of_other_formulas": [{"formula": "Ag2ScF5", "space_group": "Pnma", "share_of_atoms": 0.667, "formation_energy_eV_per_atom": -2.72, "structure_is_by_analogy": true}, {"formula": "ScF3", "space_group": "Pm-3m", "share_of_atoms": 0.333, "formation_energy_eV_per_atom": -4.256, "structure_is_from": "the Materials Project"}], "energy_above_that_mixture_meV_per_atom": 25}, "notes_on_the_results": {"notes": ["DFT reaches this structure both by itself and after a learned potential has taken the relaxation's first steps. No distortion of lower symmetry was looked for, except any that an order of spins or orbitals brings, so the crystal may be unstable against one.", "Through its 4 F, Ag shares corners with 4 Ag (Ag–F–Ag 108°) and 4 Sc. Through its 6 F, Sc shares corners with 4 Ag and 4 Sc (Sc–F–Sc 139°).", "No moments survive from a start with parallel spins.", "The band gap is indirect, from the zone-boundary point k = (0.5, 0, 0) to Γ. The least direct gap lies at Γ. Here k is in the reciprocal axes of the conventional cell."]}, "run_times": {"relaxation_and_ground_state": ["The learned potential PET-MAD, first guess at the structure, which DFT may not use (12 atoms): 17 s on 4 vCPUs (AMD EPYC).", "r²SCAN single point, 3 runs (12 atoms): from 11 s (54 k-points, spin-polarised) to 18 s (224 k-points) on 4 vCPUs (AMD EPYC), summing to 42 s.", "r²SCAN relaxation, 3 runs (12 atoms): from 8 s (36 k-points, 2 steps) to 16 s (54 k-points, 6 steps) on 4 vCPUs (AMD EPYC), summing to 35 s.", "r²SCAN single point with band energies (12 atoms, 54 k-points, bands at 126 k-points): 8 s on 16 vCPUs (AMD EPYC).", "r²SCAN single point with band energies, 2 runs (12 atoms, 54 k-points): 8 s (bands at 10 k-points) and 10 s (bands at 20 k-points) on 4 vCPUs (AMD EPYC).", "Together these used 9.6 vCPU-minutes."]}}